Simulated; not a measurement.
{"formula": "TaCoRuCu", "space_group": "Pmmm", "property": "magnetic moments under pressure", "method": {"name": "r²SCAN, from cells of slightly less and more volume with the shape and atoms relaxed, at 0 K", "program": "dft", "known_error": "In our tests of r²SCAN on three strongly magnetic metals, the net moment's fall with pressure was within 12% of the measured one in two of them, but three times too small in YFe₂, and in 29 crystals whose d ln m/d ln V was 1 or more, another meta-GGA found no magnetic order in half, and typically differed by a factor of two in the rest."}, "notes": ["The values leave out spin–orbit coupling.", "The remaining notes are on the crystal's structure and ground state.", "r²SCAN puts the magnetic metals Cr, Fe and Co too low in energy beside many of their compounds, so one that has been made can seem unstable, most of all where that element is among its competing phases.", "r²SCAN can give a metal moments that are too large, or that the real one lacks, and can choose the wrong order."], "structure": {"cell": {"a": 3.61, "b": 3.803, "c": 3.867}, "sites": [["Ta", "1a", 0, 0, 0], ["Co", "1d", 0.5, 0, 0.5], ["Ru", "1f", 0.5, 0.5, 0], ["Cu", "1g", 0, 0.5, 0.5]], "relaxed_in": "r²SCAN", "starting_structure": "a calculated one from the Alexandria database"}, "values": {"log_moment_slope_with_log_volume": 1.8, "hydrostatic_bulk_modulus_GPa": 225}, "ground_state": {"method": "r²SCAN", "program": "dft", "energy_above_hull_meV_per_atom": 89, "magnetic_order": "antiferromagnetic"}, "notes_on_the_results": {"notes": ["With 2% less and more volume (steps of 0.02 in ln V), and the shape and atoms relaxed, in the same magnetic order, the pressure changes by +4.71 and −4.31 GPa, which is a bulk modulus of 225 GPa. Each 1% of volume changes a by 0.39%, b by 0.24% and c by 0.36%.", "The integral of the spin density's size, which is 0.45 μB per atom, changes by −3.71% when squeezed and by +3.50% when stretched, so d ln m/d ln V is 1.80."]}, "run_times": {"this_property": ["r²SCAN relaxation in a fixed cell, 6 runs (8 atoms, 784 k-points, spin-polarised, 1 step): 11 to 28 s each on 16 vCPUs, summing to 2.1 min."]}}